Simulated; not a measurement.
{"formula": "Cu3N", "space_group": "Pm-3m", "property": "point defect", "of": {"defect": "Li on Cu's site"}, "method": {"name": "HSE06 supercell at one k-point, with the atoms held where r²SCAN left them after a search in PBEsol, and corrected for its size", "program": "VASP 6.6.1, with our DFT code for the band gap and the permittivities, and pydefect 0.10.1 for the correction", "known_error": "This sort of defect wasn't checked systematically, but donors' levels deeper than 0.1 eV were 0.3 eV from measured ones on average, and anion vacancies' 0.5 eV."}, "notes": ["Charges from +2 to −2 were calculated, in a supercell of 64 atoms whose images lie 10.7 Å apart. There, at one mean-value k-point, away from Γ, VASP relaxed eleven defect structures with PBEsol, and then, with r²SCAN, the best at each charge that the defect held. A relaxation stops, often at its first step in the second functional, once it is predicted to gain under 4 meV more in the first or 8 meV in the second, and that gain is counted. One that runs out of steps may have up to 50 meV left. The size correction (after Kumagai and Oba) uses a static permittivity of 12.9.", "VASP then ran HSE06 on one of the defect's structures and on the perfect cell, with the atoms held. Those are the states that were stable in r²SCAN or might become so, and the hybrid hasn't tested any other charge. The valence-band top is the perfect cell's highest level, moved by r²SCAN's step from its k-point to the true top, and the gap of 0.9 eV is HSE06's by our DFT code.", "An electron that might trap itself beside it wasn't sought. Only the nearest neighbours are listed, so longer bonds may be left out."], "caution": "The crystal's structure or ground state is in some doubt; see the notes after the results.", "structure": {"cell": {"a": 3.788}, "sites": [["Cu", "3c", 0, 0.5, 0.5], ["N", "1b", 0.5, 0.5, 0.5]], "relaxed_in": "r²SCAN", "starting_structure": "a measured one from the Crystallography Open Database"}, "values": {"host_band_gap_eV": 0.87, "stable_charges": [0], "transition_levels": []}, "ground_state": {"method": "r²SCAN", "program": "our DFT code", "energy_above_hull_meV_per_atom": 242, "magnetic_order": "none"}, "notes_on_the_results": {"notes": ["The defect is neutral at every Fermi level, with no level found in the gap. No positive state was found to be stable in the gap. No negative state was found to be stable in the gap.", "Counting from the valence-band top, the study from r²SCAN's energies, in the same gap, has no level in the gap.", "At a charge of 0, it has 2 N at 1.95 Å, where Cu had 2 N at 1.89 Å.", "The remaining notes are on the crystal's structure and ground state.", "Learned potentials relaxed some other structures of this formula and put them higher, and DFT didn't calculate them, so one may still be lower.", "In r²SCAN, a gap as narrow as this crystal's is often half the real one, or less."]}, "run_times": {"this_property": ["Our DFT code, r²SCAN single point (4 atoms, 256 k-points): 4 s on 4 vCPUs (AMD EPYC).", "Our DFT code, HSE06 single point with band energies (4 atoms, 256 k-points, bands at 1 k-point): 12 s on 16 vCPUs (AMD EPYC).", "Our DFT code, HSE06 single point (4 atoms, 256 k-points): 6 s on 16 vCPUs (AMD EPYC).", "Our DFT code, r²SCAN single point with band energies (4 atoms, 500 k-points, bands at 4 k-points): 5 s on 4 vCPUs (AMD EPYC).", "Our DFT code, r²SCAN DFPT Γ-point phonons, permittivity and Born charges with their ground state (4 atoms, 500 k-points, 5,324-point k-mesh for the density and further k-points of its own for the field's response): 89 s on 4 vCPUs (Intel Xeon).", "pydefect, finite-size charge corrections, 10 runs: 2 to 3 s each on 4 vCPUs (AMD EPYC), summing to 27 s.", "Its runs, timed or not, include those on the perfect crystal, and the semilocal search for the defect's structures."]}}